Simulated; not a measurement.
{"formula": "Sc5Zr3", "space_group": "Pmm2", "property": "orbital make-up of the electronic states", "method": {"name": "r²SCAN, with Löwdin's projections of the states", "program": "our DFT code", "known_error": "In our tests on 61 crystals, our DFT code and VASP agreed within 0.05 eV on a centre and 1 point on a share nine times in ten, but another choice of orbitals often changes a share by 10 to 60% of itself, and typically moves a centre by 0.1 eV, or by 0.3 for an early metal's d and 0.7 for a metal's p."}, "notes": ["Our DFT code projects the states on free atoms' orbitals, made orthogonal by Löwdin's method, and our own script averages over energy, so counts and shares are approximate.", "A shell's centre is the mean energy of the middle 80% of its filled states, over all its element's atoms, and its marks are the means around their 10% and 90% points. Its count includes its share of the bonds, so a formally empty shell has one too.", "Energies are from the Fermi level, and states are counted down to −17 eV. A shell may have gaps between its marks, so its centre is a mean and needn't be a level. Weight in a distant band can pull a mark far out, and the centre too.", "Densities of states are of both spins, and are converged to about 5%, except beside narrow peaks and in dips. Those at the Fermi level are averaged over about 0.1 eV, so beside a steep edge they take in its tail.", "The rest of the states lies in shells that aren't named, such as most elements' outer s, or in no orbital, as between the atoms. Most metals' empty p shells aren't projected on, so their neighbours' counts and shares take in part of that weight.", "The d shell of Sc is wide enough to take in part of the neighbours' states, so its weight in the filled states and at the Fermi level can be too high.", "The remaining notes are on the crystal's structure and ground state.", "r²SCAN can give a metal moments that are too large, or that the real one lacks, and can choose the wrong order."], "values": {"filled_shells": {"Sc 3d": {"electrons_per_atom": 1.8, "centre_eV": -0.91, "lower_mark_eV": -2.1, "upper_mark_eV": -0.2}, "Zr 4d": {"electrons_per_atom": 3.2, "centre_eV": -1.22, "lower_mark_eV": -2.4, "upper_mark_eV": -0.2}}, "states_at_the_fermi_level_per_eV_per_atom": 0.94, "mean_states_per_eV_per_atom_in_ranges_from_the_fermi_level": {"−1.5 to 0 eV": 1.26, "−0.3 to 0 eV": 1.31, "0 to 0.3 eV": 0.87, "0 to 1.5 eV": 1.49}, "shares_at_the_fermi_level_percent": {"Sc 3d": 52, "Zr 4d": 35, "the rest": 14}, "states_at_the_fermi_level_per_eV_per_atom_of_its_element": {"Sc 3d": 0.78, "Zr 4d": 0.86}}, "structure": {"cell": {"a": 3.263, "b": 5.203, "c": 11.42}, "sites": [["Sc", "1a", 0, 0, 0], ["Sc", "1a", 0, 0, 0.4879], ["Sc", "1b", 0, 0.5, 0.6529], ["Sc", "1c", 0.5, 0, 0.743], ["Sc", "1d", 0.5, 0.5, 0.9096], ["Zr", "1b", 0, 0.5, 0.1617], ["Zr", "1c", 0.5, 0, 0.2401], ["Zr", "1d", 0.5, 0.5, 0.4044]], "relaxed_in": "r²SCAN", "starting_structure": "a calculated one from the Alexandria database"}, "ground_state": {"method": "r²SCAN", "program": "our DFT code", "energy_above_hull_meV_per_atom": 17, "magnetic_order": "antiferromagnetic"}, "notes_on_the_results": {"notes": ["Within 1.5 eV of the Fermi level the density of states, per eV and atom and averaged over about 0.1 eV, is highest (2.38) at +1.35 eV. Within 1.5 eV of the Fermi level it is lowest (0.73) at −1.05 eV."]}, "run_times": {"this_property": ["Our DFT code, r²SCAN single point with density of states (16 atoms, 132 k-points, 840-point k-mesh for the density of states, spin-polarised): 3.2 min on 16 vCPUs (AMD EPYC)."]}}